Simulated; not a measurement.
{"formula": "Ti1.5Ta1.5AlC2", "space_group": "P6_3/mmc", "property": "random alloy", "of": {"alloy": "(Ti1-xTax)3AlC2", "x": 0.5}, "method": {"name": "r²SCAN on a special quasirandom cell of 48 atoms, at 0 K and without the entropy of mixing", "program": "The DFT code, and icet 4.0 for the arrangement", "known_error": "We have no test on such alloys, and in our tests on eight alloys of two metals, the mixing energy missed the measured or fitted one by 17 meV per atom on average, and by 48 in Cu–Au."}, "notes": ["Neither end member was found to have moments, and the cell was calculated without spin.", "The distances are means over each shared site's 3 or 6 nearest atoms.", "Ti is spread evenly over 2 kinds of site, though real atoms may prefer one.", "Our list of phases has no other structure of this formula, so none was compared."], "values": {"mixing_energy_meV_per_atom": -30.5, "interaction_parameter_eV_per_shared_site": -0.244, "formation_energy_eV_per_atom": -0.798, "density_g_per_cm3": 8.44, "volume_Å3_per_atom": 12.93, "volume_above_vegards_law_percent": 0.0, "mean_nearest_neighbour_distances_Å": {"Ti–C": 2.15, "Ta–C": 2.18}}, "structure": {"cell": {"a": 3.096, "c": 18.694}, "sites": [[{"Ti": 0.5, "Ta": 0.5}, "2a", 0, 0, 0], [{"Ti": 0.5, "Ta": 0.5}, "4f", "1/3", "2/3", 0.1308], ["Al", "2b", 0, 0, 0.25], ["C", "4f", "1/3", "2/3", 0.5698]], "relaxed_in": "r²SCAN", "starting_structure": "one between the relaxed Ti3AlC2 and Ta3AlC2, both begun in the structure of Ti3AlC2, which is a calculated one from the Materials Project"}, "ground_state": {"method": "r²SCAN", "program": "dft", "energy_above_hull_meV_per_atom": 6}, "notes_on_the_results": {"notes": ["Among measured and predicted phases the hull is of TiTa2AlC2 (P6_3/mmc) and Ti2TaAlC2 (P6_3/mmc), and lies 36 meV per atom below the end members in this structure, from which the mixing energy is taken.", "The mixing energy takes the end members on the cell's own k-points, and would be −30.4 meV per atom with them on their usual meshes. In our tests on small cells of metals, the k-points left errors of up to 4 meV per atom in the mixing energy.", "The structure is the supercell's average, in Ti3AlC2's symmetry, and the atoms lie up to 0.06 Å from its sites. A learned potential took the relaxation's first steps, and DFT finished it.", "The formation energy is relative to bcc Ta, ω-Ti (lower in r²SCAN than its usual form), fcc Al and graphite."]}, "run_times": {"this_property": ["r²SCAN single point, 12 runs (12 atoms): from 11 s (288 k-points, light settings) to 66 s (640 k-points) on 4 vCPUs, summing to 4.6 min.", "r²SCAN single point (48 atoms, 160 k-points): 1.9 min on 16 vCPUs (AMD EPYC).", "r²SCAN relaxation, 4 runs: from 5 s (12 atoms, 288 k-points, 5 steps) to 2.2 min (48 atoms, 70 k-points, 5 steps) on 16 vCPUs (AMD EPYC), summing to 2.5 min.", "r²SCAN single point with band energies, 3 runs (12 atoms): from 7 s (507 k-points, bands at 153 k-points) to 11 s (338 k-points, bands at 153 k-points) on 16 vCPUs (AMD EPYC), summing to 28 s.", "r²SCAN single point with band energies, 2 runs (12 atoms, 338 k-points): 12 s (bands at 10 k-points) and 16 s (bands at 29 k-points) on 4 vCPUs (AMD EPYC).", "The learned potential PET-MAD, first guess at the structure, which DFT may not use (12 atoms): 9 s on 4 vCPUs (Intel Xeon).", "The learned potential PET-MAD, relaxations of the shaken end members, with the choice of their supercell (48 atoms): 42 s on 4 vCPUs (AMD EPYC).", "icet and the learned potential PET-MAD, search for a special quasirandom structure, and its relaxation to start DFT from (48 atoms): 41 s on 4 vCPUs (AMD EPYC).", "Together these used 1.7 vCPU-hours.", "Its runs, timed or not, include those on its pure end members."]}}